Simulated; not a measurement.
{"formula": "Gd8CrTe13Cl", "space_group": "Cmc2_1", "property": "Mössbauer parameters", "of": {"nucleus": "155Gd"}, "method": {"name": "r²SCAN+rVV10", "program": "dft", "known_error": "In our tests its isomer shifts missed 17 measured ones by 0.02 mm/s on average, of a range of 0.7."}, "notes": ["The parameters are for atoms at rest. Velocities are for the γ ray of 86.5 keV. The coupling is eQVzz, for the ground level's tabulated quadrupole moment Q of +1270 mb (Stone, IAEA, INDC(NDS)-0833, 2021). A site's number counts its element's sites in the structure's order.", "The isomer shift is against a source in SmPd₃, from the density at the nucleus by a straight line that is fitted to the measured shifts of 17 sites. Thirteen of those sites are in closely related silicides, and none is in an oxide. In our tests on three metals, Vzz was 0.4 to 1.6 times the measured one.", "Spin–orbit coupling is left out, which can move the gradients at and beside Gd and Te. In our tests it moved some heavy elements' by next to nothing, and Bi's in Bi₂Se₃ by over half.", "The gradients are those of the magnetic state, whose order, uneven filling of the orbitals or slight distortion can give a site a gradient or an asymmetry that the structure's symmetry forbids.", "Where the asymmetry is near 1, the signs and Vzz's axis say little.", "The remaining notes are on the crystal's structure and ground state.", "r²SCAN+rVV10 can give a metal moments that are too large, or that the real one lacks, and can choose the wrong order."], "caution": "The crystal's structure or ground state is in some doubt; see the notes after the results.", "values": {"sites": {"Gd1": {"isomer_shift_mm_per_s": 0.62, "quadrupole_coupling_mm_per_s": -2.77, "Vzz_1e21_V_per_m2": -6.29, "asymmetry": 0.87, "Vzz_axis": "along a"}, "Gd2": {"isomer_shift_mm_per_s": 0.63, "quadrupole_coupling_mm_per_s": -1.78, "Vzz_1e21_V_per_m2": -4.04, "asymmetry": 0.86, "Vzz_axis": "along a"}, "Gd3": {"isomer_shift_mm_per_s": 0.64, "quadrupole_coupling_mm_per_s": 1.53, "Vzz_1e21_V_per_m2": 3.47, "asymmetry": 0.75, "Vzz_axis": "at 52° to its shortest bond (to Cl)"}, "Gd4": {"isomer_shift_mm_per_s": 0.63, "quadrupole_coupling_mm_per_s": -1.25, "Vzz_1e21_V_per_m2": -2.83, "asymmetry": 0.19, "Vzz_axis": "along a"}, "Gd5": {"isomer_shift_mm_per_s": 0.63, "quadrupole_coupling_mm_per_s": -2.06, "Vzz_1e21_V_per_m2": -4.68, "asymmetry": 0.34, "Vzz_axis": "along a"}, "Gd6": {"isomer_shift_mm_per_s": 0.57, "quadrupole_coupling_mm_per_s": 3.73, "Vzz_1e21_V_per_m2": 8.47, "asymmetry": 0.33, "Vzz_axis": "along a"}, "Gd7": {"isomer_shift_mm_per_s": 0.62, "quadrupole_coupling_mm_per_s": -1.87, "Vzz_1e21_V_per_m2": -4.24, "asymmetry": 0.82, "Vzz_axis": "along a"}, "Gd8": {"isomer_shift_mm_per_s": 0.62, "quadrupole_coupling_mm_per_s": 2.84, "Vzz_1e21_V_per_m2": 6.46, "asymmetry": 0.01, "Vzz_axis": "at 48° to its shortest bond (to Cl)"}}, "mean_isomer_shift_mm_per_s": 0.62}, "structure": {"cell": {"a": 4.202, "b": 26.545, "c": 23.813}, "sites": [["Gd", "4a", 0, 0.0183, 0], ["Gd", "4a", 0, 0.0524, 0.3336], ["Gd", "4a", 0, 0.1074, 0.1621], ["Gd", "4a", 0, 0.1479, 0.4953], ["Gd", "4a", 0, 0.275, 0.1826], ["Gd", "4a", 0, 0.307, 0.5097], ["Gd", "4a", 0, 0.368, 0.3427], ["Gd", "4a", 0, 0.4406, 0.1747], ["Cr", "4a", 0, 0.2911, 0.8369], ["Te", "4a", 0, 0.0624, 0.7771], ["Te", "4a", 0, 0.1309, 0.9407], ["Te", "4a", 0, 0.1438, 0.6366], ["Te", "4a", 0, 0.1733, 0.2733], ["Te", "4a", 0, 0.2027, 0.7799], ["Te", "4a", 0, 0.2437, 0.4011], ["Te", "4a", 0, 0.2745, 0.0426], ["Te", "4a", 0, 0.3044, 0.6426], ["Te", "4a", 0, 0.3771, 0.8971], ["Te", "4a", 0, 0.4144, 0.5631], ["Te", "4a", 0, 0.4342, 0.0371], ["Te", "4a", 0, 0.4494, 0.7363], ["Te", "4a", 0, 0.4819, 0.3993], ["Cl", "4a", 0, 0.0007, 0.6313]], "relaxed_in": "r²SCAN+rVV10", "starting_structure": "a measured one from the Crystallography Open Database"}, "ground_state": {"method": "r²SCAN+rVV10", "program": "dft", "energy_above_hull_meV_per_atom": 0, "magnetic_order": "antiferromagnetic", "kind_of_order_is_decided_in_this_method": false}, "notes_on_the_results": {"notes": ["No hyperfine field is given, since in our tests at Eu and Gd its contact part was 3 to 8 times the whole measured field.", "The remaining notes are on the crystal's structure and ground state.", "The magnetic order is undecided, since the lowest states are too close to rank with confidence.", "The ground state's bands, in r²SCAN+rVV10, touch or overlap only slightly, and that functional can close a real gap."]}, "run_times": {"this_property": ["r²SCAN+rVV10 single point with electric field gradients (46 atoms, 96 k-points, spin-polarised): 30 min on 32 vCPUs (Intel Xeon).", "r²SCAN+rVV10 single point with electric field gradients (46 atoms, 40 k-points, spin-polarised): 57 min on 16 vCPUs (Intel Xeon).", "Together these used 31 vCPU-hours."]}}